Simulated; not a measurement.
{"material": "amorphous Hf₅₄Sc₄₆ oxynitride with 50% N", "nominal_atomic_percent": {"Hf": 22.35, "N": 29.3, "O": 29.3, "Sc": 19.04}, "how_its_cells_were_made": "The learned potential PET-MAD-S 1.6 cooled 6 melts of about 99 atoms (starting temperature 4200 to 4500 K) at 93 to 860 K/ps, with its pressure corrected to DFT's, to 45% of their starting temperature, and then to 300 K in a few ps. VASP, in r²SCAN+rVV10 without spin, then relaxed each glass's atoms and volume at 0 K. Springs kept the hot anions from pairing. So fast a quench leaves more disorder than a real glass has, and the composition may really crystallise or unmix.", "cell": "Number 4 of 6. One cell's values scatter about the glass's.", "atoms_in_the_cell": {"Hf": 22, "N": 29, "O": 29, "Sc": 19}, "structure": {"method": "A learned potential's quench, last relaxed in r²SCAN+rVV10 by our DFT code.", "cubic_cell_side_angstrom": 10.928, "positions_angstrom": {"Hf": [[3.83, 2.25, 5.6], [4.52, 2.01, 8.49], [2.23, 5.13, 9.21], [4.2, 5.27, 6.04], [3.68, 6.34, 2.8], [1.01, 4.74, 6.36], [9.03, 2.97, 1.37], [0.53, 0.73, 2.25], [9.54, 7.29, 6.74], [6.57, 10.0, 9.69], [9.61, 10.48, 7.51], [3.88, 1.16, 2.69], [6.19, 9.29, 1.75], [9.25, 5.42, 3.93], [6.54, 10.88, 6.26], [1.69, 8.95, 1.69], [6.87, 7.43, 4.2], [3.48, 7.79, 10.26], [9.25, 10.38, 4.22], [6.36, 4.58, 2.91], [1.44, 0.31, 5.24], [9.19, 7.85, 1.54]], "N": [[1.1, 4.33, 10.76], [4.69, 3.54, 7.02], [7.85, 8.83, 0.26], [2.15, 9.33, 10.59], [3.95, 5.41, 10.12], [8.21, 3.08, 7.32], [4.85, 5.13, 1.69], [5.12, 8.16, 3.05], [0.36, 10.11, 3.62], [4.92, 0.89, 6.83], [9.4, 1.14, 2.2], [0.43, 6.71, 6.08], [9.93, 6.63, 0.04], [7.57, 0.59, 10.65], [2.18, 4.95, 2.45], [1.62, 7.03, 9.22], [7.01, 3.13, 1.5], [8.29, 6.48, 5.35], [9.55, 9.11, 5.71], [10.12, 0.68, 9.12], [2.62, 4.18, 5.13], [6.11, 2.92, 9.49], [7.7, 6.16, 2.69], [10.66, 9.26, 1.05], [1.73, 1.75, 3.51], [5.73, 0.29, 2.22], [3.86, 2.11, 0.92], [7.78, 0.8, 4.88], [7.66, 10.86, 7.93]], "O": [[9.44, 3.13, 10.33], [2.6, 1.89, 9.24], [10.35, 0.78, 5.83], [3.82, 7.43, 5.87], [5.88, 5.98, 7.01], [7.95, 8.98, 3.16], [9.19, 6.05, 8.27], [9.86, 8.67, 8.48], [6.01, 8.99, 5.61], [5.3, 5.74, 4.29], [5.14, 8.85, 0.06], [7.11, 5.56, 9.7], [5.08, 2.51, 3.86], [3.91, 8.35, 8.36], [3.51, 0.1, 4.58], [10.3, 4.24, 2.32], [4.88, 0.34, 9.82], [8.02, 3.6, 4.01], [2.65, 5.67, 7.27], [2.1, 1.72, 6.43], [2.61, 10.69, 1.87], [6.9, 8.33, 8.53], [2.37, 8.07, 3.56], [10.56, 4.0, 5.05], [1.74, 9.36, 6.03], [0.88, 1.17, 0.32], [0.56, 3.99, 8.17], [2.59, 7.19, 1.18], [10.51, 6.93, 3.05]], "Sc": [[2.86, 0.43, 10.72], [3.11, 4.03, 0.87], [9.4, 10.79, 0.11], [8.14, 7.22, 9.64], [0.59, 2.22, 9.56], [0.61, 5.65, 1.34], [5.9, 1.65, 0.33], [6.94, 1.66, 3.25], [5.8, 4.65, 10.75], [0.59, 8.21, 4.59], [6.69, 4.32, 7.9], [2.26, 7.73, 7.24], [0.28, 8.32, 9.99], [8.98, 2.53, 5.62], [1.23, 3.68, 3.64], [3.94, 9.02, 4.59], [8.17, 1.87, 8.99], [5.46, 7.84, 7.26], [10.13, 4.93, 9.61]]}}, "density": {"method": "The volume that VASP's r²SCAN+rVV10 gave after the learned potential's quench.", "known_error": "It was 4% from the measured density (root mean square) in 45 oxide glasses and dense films.", "g_per_cm3": 7.19}, "thermal_conductivity": {"method": "Calculated by the harmonic theory of Allen and Feldman, in r²SCAN+rVV10 without spin, by our plane-wave PAW DFT code. That relaxed the cell's atoms again at its volume, to 0.003 eV/Å, and found its force constants by perturbation theory, at 500 eV and Γ. They were interpolated to 4×4×4 wavevectors, with the long-ranged forces of the Born charges. A mode's diffusivity sums its couplings to the others by the heat flux, and we gave that sum's delta function a Gaussian's standard deviation of 1.1 meV, which is four spacings of the lower half of the modes. The modes have Bose–Einstein statistics, and the structure is frozen at every temperature. Anharmonicity, the long free paths of sound waves, any electrons' heat and a film's interfaces are left out.", "known_error": "It usually reads low, and it failed its check on films. For about 55 bulk oxide glasses at room temperature, it gave a median 0.8 of the measured value, and 0.65 to 1.1 for eight in ten. About a quarter of those were measured as diffusivities, which we multiplied by our own heat capacities. For 19 oxide and nitride films the median was 0.8 too, but that range was 0.5 to 1.6, and it predicted the changes between one laboratory's films no better than assuming none. In–Zn and In–Ga–Zn oxides read 0.45 to 0.75, and no oxide of Hf or Zr could be checked. Other temperatures are nearly unchecked, and the cold values can be much lower still, as Si₃N₄'s was at 100 K.", "at_300_k_w_per_m_k": 0.767, "along_x_y_and_z_at_300_k_w_per_m_k": [0.8, 0.731, 0.769], "by_temperature_w_per_m_k": {"100 K": 0.362, "150 K": 0.511, "200 K": 0.625, "250 K": 0.707, "300 K": 0.767, "400 K": 0.842, "500 K": 0.884, "600 K": 0.909}}, "dielectric_response": {"method": "Perturbation theory in r²SCAN+rVV10 by our DFT code, on a shifted 2×2×2 mesh, with the ions' part from the harmonic modes at Γ. One soft mode can dominate that part in a cell.", "known_error": "These weren't themselves checked against measurements. In 356 oxide cells both constants were a median 2% above those of a method in VASP, whose static constant erred by about 25% against measured oxides. That one was 1.6 to 1.8 times too high for five of nine films with much La or Zr, and only 0.4 to 0.6 of the four highest measured constants, those of Nb₂O₅, SrTa₂O₆, LaLuO₃ and a bismuth borate.", "electronic_dielectric_constant": 5.73, "static_dielectric_constant": 21.6, "mean_born_charges_e": {"Hf": 4.65, "N": -3.21, "O": -2.71, "Sc": 3.67}}, "notes_on_the_results": {"remarks": ["2 of the 6 melts showed Bragg peaks at first, and ended amorphous only when cooled again, faster."]}, "run_times": ["r²SCAN+rVV10 relaxation, perturbation theory with a field and Allen–Feldman sums in our DFT code (99 atoms): 911 s on 16 vCPUs (AMD EPYC)."]}